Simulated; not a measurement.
{"formula": "Ba6InGa", "space_group": "I4/mmm", "property": "Bader charges", "method": {"name": "r²SCAN, with Bader's analysis of the density", "program": "our DFT code", "known_error": "In our tests on over 100 crystals, our DFT code's and VASP's mean charges of an element differed by 0.01 e in the median, and by about 0.3 e at most, in perchlorates, where our DFT code's match a calculation with all the electrons."}, "notes": ["Sites are numbered by element in the order of the structure's list, and are given only where an element's atoms differ by 0.05 e or more.", "A Bader charge is not an oxidation state: in a salt it's usually smaller, and in an alloy it also counts how the atoms share the space.", "Our own script averages the atoms' charges, and gives any maximum of the density on a bond between two like atoms of a non-metal or metalloid to those atoms."], "caution": "Some of these results are doubtful; see the notes after them.", "values": {"mean_charges_e": null}, "structure": {"cell": {"a": 5.976, "c": 23.086}, "sites": [["Ba", "4e", 0, 0, 0.2492], ["Ba", "8g", 0, 0.5, 0.0855], ["In", "2a", 0, 0, 0], ["Ga", "2b", 0, 0, 0.5]], "relaxed_in": "r²SCAN", "starting_structure": "a calculated one from the Alexandria database"}, "ground_state": {"method": "r²SCAN", "program": "our DFT code", "energy_above_hull_meV_per_atom": 38, "magnetic_order": "antiferromagnetic"}, "notes_on_the_results": {"notes": ["A run for this analysis departs from the ground state's: the energy differs by over 25 meV per atom and a moment differs by 0.27 μB. So one of the two isn't converged, or they are in different states. For that reason its figures, which follow, don't count as the crystal's values.", "Bader charges, in e, as each element's mean: Ba +0.53, In −1.63 and Ga −1.57.", "Where an element's atoms differ, their charges by site are: Ba1 −0.15 and Ba2 +0.88.", "The atoms' regions have mean volumes, in Å³, of: Ba 51.4, In 54.0 and Ga 49.8.", "The remaining notes are on the crystal's structure and ground state.", "DFT often gives a metal weak moments that the real one lacks, so this one's may not be real."]}, "run_times": {"this_property": ["Our DFT code, r²SCAN single point with Bader charges, 2 runs (16 atoms, 144 k-points, spin-polarised): 5.2 to 7.5 min each on 16 vCPUs (AMD EPYC)."]}}